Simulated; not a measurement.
{"formula": "LaInS2", "space_group": "R3m", "property": "spin–orbit splittings at the band edges", "method": {"name": "r²SCAN with spin–orbit coupling", "program": "dft", "known_error": "In our tests on 11 semiconductors with no atom heavier than tellurium, r²SCAN's split-off energies were typically 5% under the measured ones (in Carrier and Wei, arXiv:cond-mat/0403409), while its gaps are usually too narrow, and its spin splittings have had only one test against measurement (Sakano et al., arXiv:1205.3005)."}, "notes": ["The bands, and so the gap, were made self-consistent with spin–orbit coupling, with no atom moved.", "Coordinates of k are in the reciprocal axes of the conventional cell.", "The remaining notes are on the crystal's structure and ground state.", "The gap in r²SCAN+rVV10 is typically 20 to 30% too narrow, by our tests."], "values": {"r²SCAN_gap_without_the_coupling_eV": 1.66, "r²SCAN_gap_with_the_coupling_eV": 1.64, "valence_top_at": "zone-boundary point k = (0, 0, 1.5)", "conduction_bottom_at": "near k = (0.48, 0.04, 0.5)", "valence_spin_splitting_meV": 0, "valence_spin_splitting_coefficient_α_eV_Å": "under 0.05", "conduction_spin_splitting_meV": 35, "conduction_spin_splitting_coefficient_α_eV_Å": 0.28}, "structure": {"cell": {"a": 4.24, "c": 22.109}, "sites": [["La", "3a", 0, 0, 0], ["In", "3a", 0, 0, 0.1721], ["S", "3a", 0, 0, 0.3976], ["S", "3a", 0, 0, 0.5912]], "relaxed_in": "r²SCAN+rVV10", "starting_structure": "a calculated one from the Alexandria database"}, "ground_state": {"method": "r²SCAN+rVV10", "program": "dft", "energy_above_hull_meV_per_atom": 167, "magnetic_order": "none"}, "notes_on_the_results": {"notes": ["Without the coupling, neither edge is a threefold level that lies clear of the other bands, so no split-off energy is given.", "Spins at the valence edge: the band's two branches lie within 1 meV of each other. Near the zone-boundary point k = (0, 0, 1.5) they have no splitting that is linear in k, or one with a coefficient under 0.05 eV Å. The fit gives about 0.041, which is too small to be resolved here.", "Spins at the conduction edge: the band's two branches lie 35 meV apart. The edge lies 0.062 Å⁻¹ from the zone-boundary point k = (0.5, 0, 0.5), where time reversal makes them meet, and 6.8 meV lower than the band there. Near that point they part by 2αk, with a linear coefficient α of 0.28 eV Å along [0 1 0], 0.05 along [2 1 −2], and next to nothing at right angles to both. The spins keep mostly to one axis, roughly along [3 1 −1]. Their component along it makes up 96% of their squared length, with each direction of k weighted by its splitting squared. The points that are equivalent to it, or nearly, have other axes, and over them all the share is 55%. Rashba's pattern makes up 66% of the spins' squared length, with the same weights."]}, "run_times": {"this_property": ["r²SCAN single point, 2 runs (4 atoms): 5 s (81 k-points) and 8 s (392 k-points) on 4 vCPUs (Intel Xeon).", "r²SCAN single point with band energies, 3 runs (4 atoms, 81 k-points): from 5 s (bands at 11 k-points) to 8 s (bands at 68 k-points) on 4 vCPUs (Intel Xeon), summing to 19 s.", "r²SCAN+SOC single point with band energies (4 atoms, 81 k-points, with a search for the band edges over many further k-points): 8 s on 16 vCPUs (AMD EPYC).", "Together these used 4.3 vCPU-minutes."]}}